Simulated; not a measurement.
{"material": "amorphous As₂₇Ge₅Se₆₈", "nominal_atomic_percent": {"As": 27.0, "Ge": 5.0, "Se": 68.0}, "how_its_cells_were_made": "A learned potential (a NEP) cooled 6 melts of about 100 atoms (starting temperature 1200 K) at 0.7 K/ps, under 0.3 GPa, and another, PET-MAD, annealed them. VASP, in r²SCAN+rVV10 without spin, then relaxed each glass's atoms and volume at 0 K. The melts were cooled under a load, which was chosen to bring six trial glasses near their measured densities. So fast a quench leaves more disorder than a real glass has, and the composition may really crystallise or unmix.", "cell": "Number 4 of 6. One cell's values scatter about the glass's.", "atoms_in_the_cell": {"As": 28, "Ge": 5, "Se": 70}, "structure": {"method": "A learned potential's quench, last relaxed in r²SCAN+rVV10 by our DFT code.", "cubic_cell_side_angstrom": 14.457, "positions_angstrom": {"As": [[4.08, 7.43, 10.21], [8.47, 9.48, 11.79], [12.4, 5.96, 5.5], [12.56, 12.9, 12.06], [11.86, 8.93, 6.83], [4.11, 3.74, 5.29], [1.51, 3.68, 13.86], [8.07, 1.88, 5.57], [0.67, 11.18, 13.54], [5.77, 10.7, 5.77], [1.12, 1.37, 6.93], [7.1, 4.33, 12.92], [3.56, 6.12, 0.51], [6.44, 1.37, 13.93], [3.97, 13.67, 7.5], [0.18, 2.22, 2.39], [8.99, 13.59, 7.7], [11.04, 2.13, 7.58], [3.81, 8.21, 3.33], [9.75, 3.89, 0.77], [13.49, 12.55, 1.97], [5.55, 10.93, 2.1], [11.52, 5.43, 12.29], [1.31, 6.13, 5.32], [1.44, 12.69, 5.48], [2.81, 13.1, 1.36], [13.02, 8.6, 12.72], [10.69, 10.69, 0.18]], "Ge": [[6.74, 9.54, 9.09], [13.61, 1.39, 13.3], [4.09, 2.89, 8.89], [11.29, 11.09, 9.25], [10.9, 7.19, 0.83]], "Se": [[8.44, 11.61, 14.37], [4.34, 1.62, 4.09], [12.97, 2.49, 4.18], [14.17, 3.44, 12.28], [0.12, 10.72, 4.95], [14.16, 10.4, 1.16], [2.3, 7.92, 1.49], [0.34, 4.41, 1.38], [10.46, 8.92, 8.82], [13.99, 6.8, 3.82], [7.26, 4.55, 8.29], [13.6, 10.69, 9.63], [2.6, 4.78, 3.74], [2.71, 4.43, 7.67], [5.17, 13.32, 1.82], [9.72, 6.85, 13.2], [0.54, 1.99, 9.23], [6.38, 6.1, 6.75], [7.3, 9.61, 13.94], [10.41, 12.19, 11.14], [9.78, 3.54, 5.98], [11.87, 3.88, 9.02], [2.54, 11.56, 7.27], [12.93, 6.93, 10.99], [12.65, 11.7, 4.06], [4.43, 9.22, 8.64], [10.31, 9.16, 2.0], [0.89, 14.31, 13.1], [3.05, 11.61, 13.94], [4.21, 8.77, 12.24], [5.42, 1.51, 7.54], [2.62, 0.9, 0.32], [4.22, 2.29, 1.86], [0.95, 8.98, 12.61], [5.87, 0.24, 10.45], [2.63, 1.54, 10.24], [8.25, 2.22, 12.54], [5.81, 13.87, 12.7], [4.97, 3.14, 13.11], [7.28, 11.26, 10.62], [9.71, 1.85, 2.13], [12.74, 1.48, 1.07], [7.49, 7.71, 10.43], [9.33, 1.21, 8.96], [14.03, 12.94, 10.11], [5.29, 7.21, 13.62], [14.15, 13.96, 6.59], [11.21, 12.81, 1.17], [10.1, 4.71, 10.4], [7.44, 4.52, 0.88], [1.78, 7.49, 9.43], [7.22, 10.82, 3.85], [5.74, 13.11, 5.96], [3.57, 10.61, 3.41], [7.79, 10.03, 7.02], [1.31, 5.2, 9.49], [14.15, 3.22, 6.05], [11.77, 0.7, 12.02], [7.63, 1.9, 3.19], [5.71, 4.24, 10.04], [2.1, 5.86, 13.09], [2.61, 8.15, 5.42], [13.31, 7.1, 7.44], [11.16, 12.56, 7.42], [13.16, 7.05, 0.13], [9.44, 14.36, 5.46], [6.25, 4.79, 4.82], [10.54, 7.51, 5.39], [4.62, 12.83, 9.67], [10.59, 5.45, 2.42]]}}, "density": {"method": "The volume that VASP's r²SCAN+rVV10 gave after the learned potential's quench.", "known_error": "It was about 4% under the measured density in 32 chalcogenide glasses and films.", "g_per_cm3": 4.39}, "thermal_conductivity": {"method": "Calculated by the harmonic theory of Allen and Feldman, in r²SCAN+rVV10 without spin, by our plane-wave PAW DFT code. That relaxed the cell's atoms again at its volume, to 0.003 eV/Å, and found its force constants by perturbation theory, at 300 eV and Γ. They were interpolated to 4×4×4 wavevectors. The long-ranged forces of the Born charges are left out in this cell, where the filled and empty levels at that k-point, which may be a defect's, lie within 0.5 eV, and the levels there are smeared by 0.05 eV. A mode's diffusivity sums its couplings to the others by the heat flux, and we gave that sum's delta function a Gaussian's standard deviation of 0.36 meV, which is four spacings of the lower half of the modes. The modes have Bose–Einstein statistics, and the structure is frozen at every temperature. Anharmonicity, the long free paths of sound waves, any electrons' heat and a film's interfaces are left out.", "known_error": "It usually reads low, and it failed its check on changes. For about 35 chalcogenide glasses and films at room temperature, it gave a median of about 0.75 of the measured value, and 0.6 to 1.15 for eight in ten. Most bulk selenides read about 0.7, as did Ge₂Sb₂Te₅, the best-measured film, while one laboratory's films and two Te-rich glasses mostly read high. It followed the changes among bulk Ge–Ga–Se glasses, but among like tellurides it did worse than assuming none. Other temperatures are unchecked, and many such glasses soften or crystallise below 600 K.", "cautions": ["Some of these results are doubtful; see the notes after them."], "at_300_k_w_per_m_k": 0.144, "along_x_y_and_z_at_300_k_w_per_m_k": [0.127, 0.157, 0.149], "by_temperature_w_per_m_k": {"100 K": 0.131, "150 K": 0.139, "200 K": 0.142, "250 K": 0.143, "300 K": 0.144, "400 K": 0.145, "500 K": 0.146, "600 K": 0.146}, "notes_on_the_results": {"cautions": ["In this cell, some interpolated modes away from Γ are imaginary, and are left out.", "It had an imaginary mode of 2.7 cm⁻¹ at Γ, and was pushed along that and relaxed again."]}}, "run_times": ["r²SCAN+rVV10 relaxation, perturbation theory and Allen–Feldman sums in our DFT code (103 atoms): 1,932 s on 16 vCPUs (AMD EPYC)."]}